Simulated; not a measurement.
{"material": "amorphous SiO₂/largely crystalline HfO₂ with an oxide layer of Y, at 3.6×10¹⁴ cations/cm²", "family": "thinner and thicker dipole layers between amorphous silica and largely crystalline hafnia", "design": {"dopant": "Y", "codopant": null, "share": 50, "cations": 4}, "added_cations_1e14_per_cm2": {"Y": 3.63}, "method": "Learned potentials made this structure. NEP89 quenched the two films, and PET-MAD relaxed them, and then, with every mass set to 25 u, melted the middle of the stack at 5000 K, held it at 3200 K for 4.5 ps, cooled it to 1400 K in 9 ps and then to 100 K, and relaxed it. r²SCAN at 500 eV (PAW, Γ point, dipole correction) then relaxed it for up to 12 steps, towards 0.12 eV/Å. Atoms tagged 0 stayed where the potentials put them, and those tagged 2 moved as one body. The undoped stacks' and crystalline oxides' values were calculated beforehand in the DFT code, with the same PAW files. A threshold shift is the vacuum step of a blank, which is the same stack with a layer of HfO₂, less this stack's. The blank's layer has as many cations as this one. What HSE06 adds to the blank is taken from a blank with eight. No cell was tested for whether bonds still join the silica to the hafnia.", "check_against_measurements": "At this dose the method failed its check. With La, Al and Y, mean shifts from the blank were 0.165 V off, where predicting no shift gives 0.166, though the three came out in the measured order. From the stack with no layer, which wasn't the check's zero, they were 0.05 V off. The measured values were interpolated or scaled from other doses, and the other elements and quantities are unchecked at this one. Measured with Y alone, in other stacks: −0.14 V for 0.1 nm of its oxide, and −0.22 V for 0.7 nm (Zheng et al., IEEE Transactions on Electron Devices, 2022).", "limits": "There is no silicon channel, gate metal or fixed charge, and the layer was put at the interface by hand. The potentials have no explicit long-range electrostatics. PET-MAD's energies favour large dipoles more than r²SCAN's do, so it probably exaggerates differences between layers. The slab's free faces can set its gap. The melt's height is fixed by an assumed volume for each oxide, which the added thickness mostly repeats.", "note": "This is one small glass. Its step scatters from glass to glass by 0.6 to 1.2 V, depending on the layer, so only the mean of many is a prediction. A state's shares are as the DFT code divides it among the atoms, and another division would give other shares.", "zero_of_the_shifts": "The blank only adds HfO₂ to HfO₂, which should shift nothing, yet its vacuum step lies 0.21 ± 0.05 V from that of the stack with no layer, for an unknown cause. So the zero of these shifts is unsure by about that much, and those from the blank were mostly more negative than the measured ones. This layer's mean shift is negative from the blank and positive from the stack with no layer, so the calculation doesn't show which way it moves a threshold.", "threshold_shift_of_all_cells_V": {"mean": -0.165, "standard_error": 0.071, "cells": 128, "mean_from_the_stack_with_no_layer": 0.048}, "r2SCAN": {"vacuum_step_hafnia_less_silica_eV": -0.777, "slab_gap_eV": 4.305, "highest_filled_state_shares": {"O": 0.96, "Si": 0.01, "Hf": 0.03, "Y": 0.0}, "lowest_empty_state_shares": {"O": 0.41, "Si": 0.0, "Hf": 0.57, "Y": 0.03}, "threshold_shift_V": -0.595, "largest_force_left_eV_per_angstrom": 0.069, "dopants": {"Y": {"effective_coordination_number": 4.86, "oxygen_bond_angstrom": 2.245, "share_of_its_oxygens_on_Si": 0.61, "share_of_its_oxygens_on_Hf": 0.61}}, "Si_O_Si_bridges": 40, "oxygens_on_one_Si": 16, "O_O_bonds": 0}, "structure_from_the_learned_potentials": {"cell_angstrom": [10.5, 10.5, 28.0], "elements": "O O O O O O O O O Si O O Si Si O Si Si Si O O O O O O O Si O O O O O Si O O O O O O O O O O Si Si Si O Si O O O Si O O O Si Si O O Si Si Si O Si O Si Si O O Si O Si Si O Hf O O O O O O O Hf Hf O O O Hf Hf O Hf O O O Hf Hf O Hf O O O Hf O O O O O O Hf O O O O Hf O O Hf O Hf Hf O O O O Hf O Hf O O O O O Hf O Hf Hf O Hf Hf O Hf O Hf O O O O O Y O Y O Y O Y", "tags": "1001000100101011101011011101100011011110001100100000001011101111101100002221211212211121211222111111121212112122211111221221121112222212212221221111111111", "positions_angstrom": [[2.088, 2.028, 10.566], [7.977, 2.748, 7.059], [0.426, 9.484, 7.642], [6.214, 7.221, 12.5], [2.584, 2.646, 5.932], [4.185, 0.449, 6.393], [9.515, 9.741, 5.455], [1.732, 5.86, 10.087], [2.039, 4.202, 7.958], [7.746, 1.691, 8.255], [2.568, 1.087, 13.068], [6.371, 1.012, 7.798], [3.197, 1.701, 9.45], [0.568, 9.525, 6.015], [5.202, 6.287, 15.186], [5.112, 4.51, 9.607], [0.971, 4.185, 13.319], [9.56, 9.828, 8.429], [6.455, 10.178, 10.559], [1.297, 8.131, 5.518], [8.325, 6.334, 10.27], [3.975, 0.332, 9.97], [8.597, 4.931, 5.818], [9.406, 8.678, 12.428], [7.479, 2.014, 9.847], [3.964, 7.356, 15.49], [0.085, 3.268, 6.43], [8.029, 5.17, 15.04], [5.242, 5.266, 11.07], [8.351, 9.051, 7.674], [9.152, 0.88, 8.259], [5.559, 10.349, 7.051], [5.222, 0.943, 14.589], [1.04, 5.571, 12.449], [2.138, 6.81, 7.693], [1.234, 8.095, 11.345], [9.671, 9.27, 9.965], [6.071, 1.884, 12.169], [2.42, 3.81, 13.88], [9.245, 4.48, 8.402], [2.243, 1.184, 8.084], [7.773, 6.522, 7.769], [1.853, 6.588, 11.526], [4.94, 6.807, 11.562], [9.147, 3.828, 6.893], [1.614, 5.299, 5.635], [5.93, 2.165, 13.787], [8.038, 7.598, 5.432], [1.598, 0.23, 5.682], [6.657, 4.666, 9.028], [1.607, 3.85, 6.44], [4.051, 5.562, 8.952], [10.165, 6.702, 6.798], [6.602, 9.758, 5.911], [7.122, 1.135, 11.189], [1.216, 6.734, 6.358], [0.528, 2.793, 12.511], [9.001, 3.31, 16.453], [5.053, 9.63, 9.854], [2.69, 1.112, 6.515], [7.679, 3.677, 15.527], [2.777, 6.418, 14.925], [0.062, 9.195, 11.401], [4.994, 8.115, 10.49], [1.488, 1.548, 12.009], [8.066, 5.465, 8.949], [4.338, 2.985, 9.44], [8.331, 0.624, 12.063], [8.619, 6.443, 6.396], [5.19, 9.317, 8.283], [2.451, 5.576, 8.706], [8.099, 9.102, 6.062], [5.295, 3.936, 20.751], [3.825, 7.436, 22.138], [2.53, 2.189, 22.513], [8.866, 5.676, 17.835], [4.972, 9.186, 22.564], [9.138, 8.747, 18.155], [6.616, 3.838, 16.773], [7.825, 3.938, 20.561], [4.286, 8.802, 14.811], [6.412, 5.686, 21.041], [1.161, 2.189, 21.038], [1.286, 2.152, 18.896], [1.263, 5.644, 19.016], [7.457, 2.43, 14.479], [1.162, 9.188, 21.036], [2.439, 7.233, 18.414], [10.223, 2.186, 22.565], [0.014, 8.776, 16.543], [6.562, 5.512, 18.908], [2.53, 9.191, 22.511], [2.529, 5.692, 22.512], [3.825, 0.436, 22.141], [8.092, 3.806, 18.451], [4.172, 10.453, 17.011], [3.846, 4.652, 14.889], [6.526, 2.585, 18.967], [5.273, 3.605, 13.991], [9.674, 0.294, 16.717], [5.141, 3.982, 18.238], [2.575, 7.438, 20.554], [6.669, 8.026, 16.663], [4.97, 5.685, 22.563], [3.827, 2.459, 18.699], [7.78, 5.689, 22.517], [9.157, 2.053, 18.68], [2.293, 3.996, 18.387], [0.045, 3.939, 20.752], [9.357, 7.468, 15.565], [0.046, 7.438, 20.75], [10.224, 9.188, 22.564], [9.076, 7.438, 22.143], [6.751, 9.19, 19.001], [0.74, 9.65, 14.892], [0.084, 2.067, 17.199], [10.454, 4.565, 14.475], [10.074, 5.562, 16.149], [3.824, 3.935, 22.142], [7.825, 0.438, 20.559], [1.752, 9.224, 18.641], [7.781, 2.19, 22.518], [7.827, 7.437, 20.559], [2.902, 0.648, 18.333], [3.394, 6.792, 12.046], [6.412, 2.188, 21.043], [3.775, 7.655, 17.066], [7.018, 0.606, 16.998], [1.832, 1.119, 16.662], [2.575, 0.438, 20.555], [5.297, 0.438, 20.751], [9.078, 0.436, 22.142], [0.046, 0.438, 20.747], [1.16, 5.689, 21.037], [5.891, 9.938, 15.945], [4.972, 2.187, 22.568], [6.413, 9.187, 21.041], [8.211, 0.126, 18.414], [5.299, 7.437, 20.75], [9.075, 3.937, 22.145], [7.781, 9.19, 22.516], [7.58, 7.411, 18.332], [2.572, 3.938, 20.557], [10.222, 5.688, 22.566], [0.53, 0.193, 11.773], [3.772, 5.437, 18.687], [0.849, 4.001, 16.975], [7.715, 8.163, 11.098], [0.971, 7.045, 16.949], [2.844, 0.106, 14.911], [7.348, 9.447, 14.494], [7.183, 7.17, 14.675], [3.705, 3.926, 16.694], [9.127, 10.421, 13.936]]}, "structure_after_r2SCAN": {"cell_angstrom": [10.5, 10.5, 28.0], "elements": "O O O O O O O O O Si O O Si Si O Si Si Si O O O O O O O Si O O O O O Si O O O O O O O O O O Si Si Si O Si O O O Si O O O Si Si O O Si Si Si O Si O Si Si O O Si O Si Si O Hf O O O O O O O Hf Hf O O O Hf Hf O Hf O O O Hf Hf O Hf O O O Hf O O O O O O Hf O O O O Hf O O Hf O Hf Hf O O O O Hf O Hf O O O O O Hf O Hf Hf O Hf Hf O Hf O Hf O O O O O Y O Y O Y O Y", "tags": "1001000100101011101011011101100011011110001100100000001011101111101100002221211212211121211222111111121212112122211111221221121112222212212221221111111111", "positions_angstrom": [[2.118, 2.102, 10.559], [7.977, 2.748, 7.059], [0.426, 9.484, 7.642], [6.119, 7.213, 12.429], [2.584, 2.646, 5.932], [4.185, 0.449, 6.393], [9.515, 9.741, 5.455], [1.706, 5.854, 10.071], [2.039, 4.202, 7.958], [7.746, 1.691, 8.255], [2.228, 1.165, 13.122], [6.371, 1.012, 7.798], [3.198, 1.714, 9.446], [0.568, 9.525, 6.015], [4.939, 6.198, 15.0], [5.107, 4.496, 9.596], [0.753, 4.249, 13.099], [9.56, 9.828, 8.429], [6.426, 10.106, 10.523], [1.297, 8.131, 5.518], [8.316, 6.335, 10.27], [3.947, 0.33, 9.966], [8.597, 4.931, 5.818], [9.397, 8.704, 12.406], [7.458, 1.983, 9.849], [3.7, 7.258, 15.352], [0.085, 3.268, 6.43], [7.794, 5.037, 14.842], [5.189, 5.241, 11.063], [8.351, 9.051, 7.674], [9.152, 0.88, 8.259], [5.559, 10.349, 7.051], [4.97, 0.812, 14.432], [0.738, 5.708, 12.34], [2.138, 6.81, 7.693], [1.228, 8.159, 11.291], [9.615, 9.223, 9.938], [5.899, 1.772, 12.055], [2.283, 3.914, 13.444], [9.245, 4.48, 8.402], [2.243, 1.184, 8.084], [7.773, 6.522, 7.769], [1.744, 6.618, 11.496], [4.831, 6.784, 11.523], [9.147, 3.828, 6.893], [1.614, 5.299, 5.635], [5.697, 2.038, 13.665], [8.038, 7.598, 5.432], [1.598, 0.23, 5.682], [6.657, 4.666, 9.028], [1.607, 3.85, 6.44], [4.051, 5.562, 8.952], [10.165, 6.702, 6.798], [6.602, 9.758, 5.911], [7.055, 1.076, 11.159], [1.216, 6.734, 6.358], [0.302, 2.885, 12.259], [8.691, 3.203, 16.315], [4.993, 9.602, 9.847], [2.69, 1.112, 6.515], [7.394, 3.572, 15.369], [2.508, 6.333, 14.797], [0.024, 9.232, 11.357], [4.824, 8.101, 10.467], [1.322, 1.638, 11.91], [8.066, 5.465, 8.949], [4.354, 2.975, 9.397], [8.234, 0.585, 12.082], [8.619, 6.443, 6.396], [5.19, 9.317, 8.283], [2.451, 5.576, 8.706], [8.099, 9.102, 6.062], [4.92, 3.835, 20.591], [3.45, 7.335, 21.978], [2.154, 2.088, 22.353], [8.534, 5.575, 17.694], [4.597, 9.085, 22.404], [8.812, 8.664, 18.063], [6.313, 3.764, 16.596], [7.45, 3.836, 20.401], [4.002, 8.71, 14.68], [6.036, 5.585, 20.882], [0.786, 2.088, 20.878], [0.942, 2.046, 18.758], [0.932, 5.54, 18.864], [7.213, 2.284, 14.366], [0.787, 9.087, 20.876], [2.165, 7.084, 18.255], [9.848, 2.085, 22.405], [-0.202, 8.68, 16.564], [6.21, 5.415, 18.743], [2.155, 9.09, 22.351], [2.154, 5.591, 22.352], [3.45, 0.335, 21.981], [7.758, 3.708, 18.308], [3.854, 10.378, 16.871], [3.594, 4.577, 14.7], [6.175, 2.498, 18.797], [5.053, 3.48, 13.895], [9.335, 0.191, 16.57], [4.81, 3.878, 18.036], [2.2, 7.337, 20.394], [6.359, 7.919, 16.525], [4.595, 5.584, 22.404], [3.489, 2.369, 18.532], [7.404, 5.588, 22.357], [8.81, 1.951, 18.55], [1.952, 3.889, 18.238], [-0.33, 3.838, 20.592], [9.084, 7.392, 15.528], [-0.329, 7.337, 20.591], [9.848, 9.087, 22.404], [8.701, 7.336, 21.984], [6.397, 9.09, 18.842], [0.491, 9.534, 14.882], [-0.26, 1.967, 17.073], [10.321, 4.495, 14.364], [9.802, 5.472, 16.016], [3.449, 3.834, 21.982], [7.45, 0.337, 20.399], [1.346, 9.102, 18.346], [7.406, 2.088, 22.358], [7.452, 7.336, 20.399], [2.574, 0.577, 18.176], [3.291, 6.72, 12.041], [6.037, 2.087, 20.884], [3.526, 7.55, 16.934], [6.696, 0.506, 16.844], [1.519, 1.074, 16.529], [2.2, 0.337, 20.395], [4.922, 0.337, 20.591], [8.703, 0.335, 21.982], [-0.329, 0.337, 20.587], [0.785, 5.588, 20.878], [5.586, 9.823, 15.795], [4.597, 2.086, 22.408], [6.038, 9.086, 20.881], [7.862, 0.026, 18.274], [4.924, 7.336, 20.59], [8.7, 3.836, 21.985], [7.406, 9.089, 22.356], [7.256, 7.302, 18.192], [2.197, 3.837, 20.397], [9.847, 5.587, 22.406], [0.474, 0.258, 11.526], [3.434, 5.332, 18.522], [0.497, 3.888, 16.871], [7.7, 8.147, 11.13], [0.722, 6.887, 16.795], [2.539, -0.0, 14.828], [7.089, 9.33, 14.381], [6.964, 7.059, 14.588], [3.364, 3.843, 16.505], [8.893, 10.324, 14.012]]}, "run_times": ["melt and quench of 2 cells with the learned potential PET-MAD, 64 runs (154 atoms): 2,004 to 4,438 s each on 4 vCPUs (AMD EPYC, Intel Xeon).", "r²SCAN relaxation, 128 runs (154 atoms): 98 to 738 s each on 16 vCPUs (AMD EPYC, Intel Xeon).", "HSE06 single point, 4 runs (154 atoms): 364 to 607 s each on 16 vCPUs (AMD EPYC)."]}